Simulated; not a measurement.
{"formula": "CsSCN", "space_group": "Pnma", "property": "infrared spectrum", "method": {"name": "r²SCAN+rVV10, from the harmonic vibrations at Γ and the Born charges, with the response to a field in r²SCAN", "program": "dft", "known_error": "In our tests of r²SCAN on 200 measured infrared and Raman lines of 41 crystals, half of the frequencies were within 1.6% and nine in ten within 7%, soft ones worst, but no intensity was compared with a measurement."}, "notes": ["By symmetry, the optical modes are 8Ag + 4B1g + 8B2g + 4B3g, seen in Raman spectra alone; 7B1u + 3B2u + 7B3u, seen in infrared spectra alone; and 4Au, seen in neither.", "Only a few kinds of bond are examined in naming a mode's motion, so it may also stretch others.", "The lines are at their harmonic, transverse frequencies. Stability away from Γ wasn't calculated. Intensities are areas, averaged over directions and for a mole of the formula as it's written. A relative one has the largest as 100, and is null where symmetry forbids the line. Brackets give the direction of the field that is absorbed. Only the main shares of the kinetic energy are given.", "The remaining notes are on the crystal's structure and ground state.", "The gap in r²SCAN+rVV10 is typically 20 to 30% too narrow, by our tests."], "values": {"infrared_active_lines": 17, "strongest_line_cm-1": 2094, "its_intensity_km_per_mol": 464, "total_intensity_km_per_mol": 970, "highest_polar_longitudinal_frequency_cm-1": 2112, "lines": [{"frequency_cm-1": 35, "symmetry": "Au", "relative_intensity": null, "raman_active": false, "kinetic_energy": "Cs 86%"}, {"frequency_cm-1": 43, "symmetry": "B3g", "relative_intensity": null, "raman_active": true, "kinetic_energy": "Cs 89%"}, {"frequency_cm-1": 44, "symmetry": "Ag", "relative_intensity": null, "raman_active": true, "kinetic_energy": "Cs 85%"}, {"frequency_cm-1": 44, "symmetry": "B1g", "relative_intensity": null, "raman_active": true, "kinetic_energy": "Cs 77%, S 16%"}, {"frequency_cm-1": 44, "symmetry": "B2g", "relative_intensity": null, "raman_active": true, "kinetic_energy": "Cs 71%"}, {"frequency_cm-1": 50, "symmetry": "Ag", "relative_intensity": null, "raman_active": true, "kinetic_energy": "Cs 94%"}, {"frequency_cm-1": 52, "symmetry": "B1u (∥ c)", "relative_intensity": 0, "raman_active": false, "kinetic_energy": "Cs 88%"}, {"frequency_cm-1": 59, "symmetry": "B2g", "relative_intensity": null, "raman_active": true, "kinetic_energy": "Cs 92%"}, {"frequency_cm-1": 61, "symmetry": "B3u (∥ a)", "relative_intensity": 0, "raman_active": false, "kinetic_energy": "Cs 97%"}, {"frequency_cm-1": 77, "symmetry": "Au", "relative_intensity": null, "raman_active": false, "kinetic_energy": "S 95%", "motion": "shifts SCN groups"}, {"frequency_cm-1": 83, "symmetry": "B3g", "relative_intensity": null, "raman_active": true, "kinetic_energy": "S 95%", "motion": "shifts SCN groups"}, {"frequency_cm-1": 83, "symmetry": "B1g", "relative_intensity": null, "raman_active": true, "kinetic_energy": "S 77%", "motion": "turns SCN groups"}, {"frequency_cm-1": 86, "symmetry": "Ag", "relative_intensity": null, "raman_active": true, "kinetic_energy": "S 51%, N 22%, C 18%", "motion": "shifts SCN groups"}, {"frequency_cm-1": 89, "symmetry": "B3u (∥ a)", "relative_intensity": 8, "raman_active": false, "kinetic_energy": "S 41%, Cs 27%, N 18%", "motion": "shifts SCN groups"}, {"frequency_cm-1": 90, "symmetry": "B2u (∥ b)", "relative_intensity": 3, "raman_active": false, "kinetic_energy": "S 77%, Cs 20%"}, {"frequency_cm-1": 96, "symmetry": "B1u (∥ c)", "relative_intensity": 6, "raman_active": false, "kinetic_energy": "S 42%, Cs 28%, N 16%", "motion": "shifts SCN groups"}, {"frequency_cm-1": 98, "symmetry": "B2g", "relative_intensity": null, "raman_active": true, "kinetic_energy": "S 55%, Cs 18%, N 16%", "motion": "shifts SCN groups"}, {"frequency_cm-1": 100, "symmetry": "Ag", "relative_intensity": null, "raman_active": true, "kinetic_energy": "S 86%", "motion": "shifts SCN groups"}, {"frequency_cm-1": 100, "symmetry": "B3u (∥ a)", "relative_intensity": 0, "raman_active": false, "kinetic_energy": "S 87%", "motion": "shifts SCN groups"}, {"frequency_cm-1": 101, "symmetry": "B2g", "relative_intensity": null, "raman_active": true, "kinetic_energy": "S 73%, Cs 17%", "motion": "shifts SCN groups"}, {"frequency_cm-1": 102, "symmetry": "B1u (∥ c)", "relative_intensity": 1, "raman_active": false, "kinetic_energy": "S 84%", "motion": "shifts SCN groups"}, {"frequency_cm-1": 137, "symmetry": "Au", "relative_intensity": null, "raman_active": false, "kinetic_energy": "N 70%, C 16%"}, {"frequency_cm-1": 140, "symmetry": "B2u (∥ b)", "relative_intensity": 9, "raman_active": false, "kinetic_energy": "N 74%", "motion": "turns SCN groups"}, {"frequency_cm-1": 141, "symmetry": "B3g", "relative_intensity": null, "raman_active": true, "kinetic_energy": "N 73%, C 16%"}, {"frequency_cm-1": 142, "symmetry": "B1g", "relative_intensity": null, "raman_active": true, "kinetic_energy": "N 71%, C 18%"}, {"frequency_cm-1": 147, "symmetry": "B1u (∥ c)", "relative_intensity": 4, "raman_active": false, "kinetic_energy": "N 71%, C 20%", "motion": "turns SCN groups"}, {"frequency_cm-1": 153, "symmetry": "B2g", "relative_intensity": null, "raman_active": true, "kinetic_energy": "N 71%, C 24%", "motion": "turns SCN groups"}, {"frequency_cm-1": 157, "symmetry": "Ag", "relative_intensity": null, "raman_active": true, "kinetic_energy": "N 73%, C 17%", "motion": "turns SCN groups"}, {"frequency_cm-1": 158, "symmetry": "B3u (∥ a)", "relative_intensity": 2, "raman_active": false, "kinetic_energy": "N 73%, C 18%", "motion": "turns SCN groups"}, {"frequency_cm-1": 491, "symmetry": "B1u (∥ c)", "relative_intensity": 0, "raman_active": false, "kinetic_energy": "C 72%, N 24%", "motion": "bends SCN groups"}, {"frequency_cm-1": 492, "symmetry": "Ag", "relative_intensity": null, "raman_active": true, "kinetic_energy": "C 74%, N 21%", "motion": "bends SCN groups"}, {"frequency_cm-1": 492, "symmetry": "B2g", "relative_intensity": null, "raman_active": true, "kinetic_energy": "C 71%, N 25%", "motion": "bends SCN groups"}, {"frequency_cm-1": 493, "symmetry": "B3u (∥ a)", "relative_intensity": 0, "raman_active": false, "kinetic_energy": "C 73%, N 21%", "motion": "bends SCN groups"}, {"frequency_cm-1": 505, "symmetry": "B2u (∥ b)", "relative_intensity": 0, "raman_active": false, "kinetic_energy": "C 78%, N 18%", "motion": "bends SCN groups"}, {"frequency_cm-1": 505, "symmetry": "B1g", "relative_intensity": null, "raman_active": true, "kinetic_energy": "C 78%, N 17%", "motion": "bends SCN groups"}, {"frequency_cm-1": 507, "symmetry": "Au", "relative_intensity": null, "raman_active": false, "kinetic_energy": "C 77%, N 18%", "motion": "bends SCN groups"}, {"frequency_cm-1": 507, "symmetry": "B3g", "relative_intensity": null, "raman_active": true, "kinetic_energy": "C 77%, N 18%", "motion": "bends SCN groups"}, {"frequency_cm-1": 792, "symmetry": "B2g", "relative_intensity": null, "raman_active": true, "kinetic_energy": "S 43%, N 38%, C 19%", "motion": "stretches C–S"}, {"frequency_cm-1": 792, "symmetry": "B1u (∥ c)", "relative_intensity": 0, "raman_active": false, "kinetic_energy": "S 43%, N 38%, C 19%", "motion": "stretches C–S"}, {"frequency_cm-1": 793, "symmetry": "Ag", "relative_intensity": null, "raman_active": true, "kinetic_energy": "S 43%, N 38%, C 19%", "motion": "stretches C–S"}, {"frequency_cm-1": 794, "symmetry": "B3u (∥ a)", "relative_intensity": 1, "raman_active": false, "kinetic_energy": "S 43%, N 38%, C 19%", "motion": "stretches C–S"}, {"frequency_cm-1": 2077, "symmetry": "Ag", "relative_intensity": null, "raman_active": true, "kinetic_energy": "C 61%, N 39%", "motion": "stretches C–N"}, {"frequency_cm-1": 2089, "symmetry": "B2g", "relative_intensity": null, "raman_active": true, "kinetic_energy": "C 61%, N 39%", "motion": "stretches C–N"}, {"frequency_cm-1": 2091, "symmetry": "B1u (∥ c)", "relative_intensity": 71, "raman_active": false, "kinetic_energy": "C 61%, N 39%", "motion": "stretches C–N"}, {"frequency_cm-1": 2094, "symmetry": "B3u (∥ a)", "relative_intensity": 100, "raman_active": false, "kinetic_energy": "C 61%, N 39%", "motion": "stretches C–N"}]}, "structure": {"cell": {"a": 7.885, "b": 6.186, "c": 8.346}, "sites": [["Cs", "4c", 0.1768, 0.25, 0.1094], ["C", "4c", 0.1697, 0.25, 0.5605], ["N", "4c", 0.2845, 0.25, 0.4698], ["S", "4c", 0.0153, 0.25, 0.6906]], "relaxed_in": "r²SCAN+rVV10", "starting_structure": "a calculated one from the Materials Project"}, "ground_state": {"method": "r²SCAN+rVV10", "program": "dft", "energy_above_hull_meV_per_atom": 9, "magnetic_order": "none"}, "notes_on_the_results": {"notes": ["The Born charges, as means over directions and each element's atoms, are 1.35 for Cs, 0.67 for C, −1.21 for N and −0.81 for S. A line's dipole needn't follow from the mean Born charges, since their principal values run from −0.20 to 2.35 for C, from −2.16 to −0.70 for N and from −1.39 to −0.47 for S."]}, "run_times": {"this_property": ["r²SCAN+rVV10 finite-difference Γ-point phonons with their ground state (16 atoms, 24 k-points): 77 s on 16 vCPUs (Intel Xeon).", "r²SCAN DFPT permittivity and Born charges with their ground state (16 atoms, 24 k-points, further k-points of its own for the field's response): 12 s on 16 vCPUs (AMD EPYC).", "Together these used 24 vCPU-minutes."]}}